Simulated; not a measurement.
{"formula": "Ga3AlAs4", "space_group": "P-43m", "property": "a dopant's or impurity's charge states, levels and formation energy", "of": {"defect": "Cd on Al's site"}, "series": ["Guests on Al's site in Ga3AlAs4 (P-43m)", "Cd on Al's site in different crystals"], "results": {"r²SCAN": {"method": {"name": "r²SCAN supercell at one k-point, searched from several starting structures in PBEsol, corrected for its size, and set against HSE06's band edges, with the energies of the states that are stable or nearly so from a larger supercell of 96 atoms at four k-points", "program": "VASP 6.6.1 for the supercells and the alignment of the band edges, and our DFT code for the host's permittivities, gap in HSE06 and competing phases, with our own scripts for the search, the relaxations and the size correction", "known_error": "As it's run here, 23 levels of single acceptors were 0.20 eV from measured ones on average, or 48% of their mean depth, and mostly too deep. It gave no value for 1 more, which may be the harder ones. The tests of the method as it's run here weren't blind: the calculation, and our rules for which values count, were refined after results on those cases had been seen, though nothing was fitted to them. With earlier builds and no larger supercell, a blind test missed our pass mark on 15 acceptors, whose depths were 0.20 eV from measured ones on average (75% of the mean depth), and mostly too large. Formation energies were checked only for 8 interstitial 3d metals in Si, and were 0.43 eV (16%) from measured ones on average, and mostly too low.", "formation_energies": "They are VASP's, all shifted by under 0.01 eV, which is our DFT code's difference from it on single points at a charge of −1, each with its own elements. That is because VASP's PAW files here are lighter."}, "values": {"host_band_gap_in_HSE06_eV": 1.67, "stable_charges": [0, -1], "transition_levels": [{"charges": "0/-1", "above_valence_band_eV": 0.14, "below_conduction_band_eV": 1.53, "kind": "probably a shallow acceptor"}], "formation_energy_with_fermi_level_at_valence_band_top_eV": {"0": 0.99, "-1": 1.13}, "formation_energy_with_fermi_level_in_mid_gap_eV": 0.29, "growth_for_these_energies": {"favours_the_defect": "most", "chemical_potentials_from_elements_at_0_K_eV": {"Cd": -0.23, "Al": -1.15}, "in_equilibrium_with": ["solid CdAs₂ from the Materials Project", "solid Cd₃As₂ from the Materials Project", "solid AlAs from the Materials Project"]}, "unpaired_electrons": {"0": 1, "-1": 0}}, "bader_charges": {"method": "Bader's partition of r²SCAN's density in our DFT code, on VASP's structures and spins, in units of e. They are usually much smaller than formal charges.", "by_the_cell's_charge": {"0": {"guest": 0.52, "atom_that_it_replaces": 2.1, "nearest_neighbours": [{"element": "As", "count": 4, "mean_charge": -0.73, "in_the_perfect_crystal": -1.1}]}, "−1": {"guest": 0.51, "atom_that_it_replaces": 2.1, "nearest_neighbours": [{"element": "As", "count": 4, "mean_charge": -0.78, "in_the_perfect_crystal": -1.1}]}}}, "second_code": {"method": "Our DFT code repeated the stable states in r²SCAN as single points on VASP's structures and spins, with its own PAW files and its own energies of the elements. It then searched each for a lower electronic state, with the spin free and the atoms held. The structures, the band edges, any change in a larger supercell and any hydrogen-like estimate are taken from the first calculation, so those aren't checked.", "levels_above_valence_band": {"(0/−1)": {"VASP_eV": 0.14, "dft_eV": 0.14, "difference_as_percent_of_the_gap": 0.0}}, "formation_energy_from_the_elements_in_mid_gap": {"VASP_eV": 1.21, "dft_eV": 1.21, "difference_as_percent": -0.2}, "search_by_charge": {"0": "It found no state more than 0.05 eV lower.", "−1": "It found no state more than 0.05 eV lower."}}}, "HSE06": {"method": {"name": "HSE06 supercell at one k-point, with the atoms relaxed from where r²SCAN left them after a search in PBEsol, and corrected for its size, with r²SCAN's changes of energy in a larger supercell of 96 atoms at four k-points", "program": "Our DFT code, after the semilocal runs in VASP 6.6.1, with our own scripts for the search, the relaxations and the size correction", "known_error": "As it's run here, 22 levels of single acceptors were 0.12 eV from measured ones on average, or 29% of their mean depth. It gave no value for 2 more, which may be the harder ones. The tests of the method as it's run here weren't blind: the calculation, and our rules for which values count, were refined after results on those cases had been seen, though nothing was fitted to them."}, "values": {"host_band_gap_eV": 1.67, "stable_charges": [0, -1], "transition_levels": [{"charges": "0/-1", "above_valence_band_eV": 0.23, "below_conduction_band_eV": 1.44, "doubt": "Its hole may be widely spread, which in so small a cell makes it too deep"}]}}, "DD-RSH-CAM": {"method": {"name": "DD-RSH-CAM supercell at one k-point, with the atoms relaxed from where r²SCAN left them after a search in PBEsol, and corrected for its size, with r²SCAN's changes of energy in a larger supercell of 96 atoms at four k-points", "program": "Our DFT code, after the semilocal runs in VASP 6.6.1, with our own scripts for the search, the relaxations and the size correction", "known_error": "As it's run here, 20 levels of single acceptors were 0.53 eV from measured ones on average, or 122% of their mean depth, and mostly too deep. We count that as a miss. It gave no value for 4 more, which may be the harder ones. The tests of the method as it's run here weren't blind: the calculation, and our rules for which values count, were refined after results on those cases had been seen, though nothing was fitted to them."}, "values": {"host_band_gap_eV": 1.89, "stable_charges": [0, -1], "transition_levels": [{"charges": "0/-1", "above_valence_band_eV": 0.3, "below_conduction_band_eV": 1.59, "doubt": "Its hole may be widely spread, which in so small a cell makes it too deep"}]}}}, "formation_energy_from_the_elements_in_mid_gap": {"about": "The guest comes from its element at 0 K, and any atom that it replaces returns to its own, so no compound limits their chemical potentials. The Fermi level is in the middle of HSE06's gap, and each method has its own lowest charge there. The elements have r²SCAN's structures and magnetic orders in each method, but for weak moments and moves worth under 0.05 eV, and any change that r²SCAN found in a larger supercell is added in each. Unless it's noted otherwise, the r²SCAN and rev-vdW-DF2 values are VASP's, shifted by our DFT code's difference from it on single points in r²SCAN. The HSE06 value comes from the same code and supercells as its levels, with no dispersion forces. The rev-vdW-DF2 value comes from single points in VASP on r²SCAN's structures and spins, at each charge within 0.5 eV of the lowest in r²SCAN. HSE06's and rev-vdW-DF2's formation energies haven't been checked against measurements.", "r²SCAN": {"program": "VASP, shifted towards our DFT code", "charge": -1, "energy_eV": 1.21}, "HSE06": {"program": "our DFT code", "charge": -1, "energy_eV": 1.3, "by_charge_with_fermi_level_at_valence_band_top_eV": {"0": 1.9, "−1": 2.13}}, "rev-vdW-DF2": {"program": "VASP, shifted towards our DFT code", "charge": -1, "energy_eV": 1.29}, "agreement": {"on_the_sign": "they agree", "spread_eV": 0.09, "spread_as_percent_of_the_mean_size": 7}}, "explaining_quantities": {"about": "These are for the first supercell, and the charges that came out stable, except those whose energy is only an estimate. Each functional relaxes from the last one's structure, and stops once it's predicted to gain under 8 meV more (16 in r²SCAN, after its first step), so distances may be a few hundredths of an Å off its own minimum, or still the last one's. One k-point can split bonds that should be equal, by as much as 6% for a soft centre in a narrow gap, and so a splitting of that size doesn't show a real distortion. A guest's move off its site may be false too. Orbitals are Kohn–Sham ones at the supercell's one k-point, which misses the band edges, and count from that functional's own valence-band top with no correction for the cell's charge, so they aren't transition levels. The nearest atoms needn't all be bonded.", "host_band_edges_on_r²SCAN's_structure_with_the_mean_potentials_aligned": {"r²SCAN": {"valence_band_top_eV": 0.0, "conduction_band_bottom_eV": 1.28}, "HSE06": {"valence_band_top_eV": -0.18}}, "host_static_permittivity_in_r²SCAN_principal_values": [12.6, 12.6, 12.6], "r²SCAN": {"moments_and_shares": "within VASP's atomic spheres", "nearest_atoms_of_the_replaced_atom_Å": {"As": [2.45, 2.45, 2.45, 2.45]}, "by_charge": {"0": {"nearest_atoms_Å": {"As": [2.57, 2.57, 2.62, 2.64]}, "guest_off_its_site_Å": 0.03, "the_cell's_moment_μB": 1, "moment_on_the_guest_μB": 0.03, "highest_filled_orbital": {"eV": -0.38, "percent_on_the_guest": 8}, "lowest_empty_orbital": {"eV": -0.25, "percent_on_the_guest": 7}}, "-1": {"nearest_atoms_Å": {"As": [2.58, 2.58, 2.59, 2.59]}, "guest_off_its_site_Å": 0.01, "largest_move_of_a_host_atom_Å": 0.13, "the_cell's_moment_μB": 0, "highest_filled_orbital": {"eV": -0.34, "percent_on_the_guest": 7}, "lowest_empty_orbital": {"eV": 1.99, "percent_on_the_guest": 1}}}}, "HSE06": {"moments_and_shares": "Hirshfeld's and Voronoi's, in our DFT code", "nearest_atoms_of_the_replaced_atom_Å": {"As": [2.45, 2.45, 2.45, 2.45]}, "by_charge": {"0": {"nearest_atoms_Å": {"As": [2.56, 2.56, 2.61, 2.65]}, "guest_off_its_site_Å": 0.04, "largest_move_of_a_host_atom_Å": 0.18, "the_cell's_moment_μB": 1, "moment_on_the_guest_μB": 0.08, "highest_filled_orbital": {"eV": -0.42, "percent_on_the_guest": 8}, "lowest_empty_orbital": {"eV": -0.01, "percent_on_the_guest": 8}}, "-1": {"nearest_atoms_Å": {"As": [2.57, 2.57, 2.57, 2.57]}, "guest_off_its_site_Å": 0.01, "largest_move_of_a_host_atom_Å": 0.12, "the_cell's_moment_μB": 0, "highest_filled_orbital": {"eV": -0.41, "percent_on_the_guest": 6}, "lowest_empty_orbital": {"eV": 2.34, "percent_on_the_guest": 1}}}}, "DD-RSH-CAM": {"moments_and_shares": "Hirshfeld's and Voronoi's, in our DFT code", "nearest_atoms_of_the_replaced_atom_Å": {"As": [2.45, 2.45, 2.45, 2.45]}, "by_charge": {"0": {"nearest_atoms_Å": {"As": [2.57, 2.57, 2.62, 2.66]}, "guest_off_its_site_Å": 0.03, "largest_move_of_a_host_atom_Å": 0.19, "the_cell's_moment_μB": 1, "moment_on_the_guest_μB": 0.07, "highest_filled_orbital": {"eV": -0.4, "percent_on_the_guest": 8}, "lowest_empty_orbital": {"eV": 0.11, "percent_on_the_guest": 8}}, "-1": {"no_atom_moved_in_this_functional": true, "nearest_atoms_Å": {"As": [2.57, 2.57, 2.58, 2.58]}, "guest_off_its_site_Å": 0.01, "largest_move_of_a_host_atom_Å": 0.13, "the_cell's_moment_μB": 0, "highest_filled_orbital": {"eV": -0.38, "percent_on_the_guest": 6}, "lowest_empty_orbital": {"eV": 2.38, "percent_on_the_guest": 1}}}}}, "structure": {"host": {"relaxed_in": "r²SCAN", "relaxed_by": "our DFT code", "cell": {"a": 5.671}, "sites": [["Ga", "3c", 0, 0.5, 0.5], ["Al", "1a", 0, 0, 0], ["As", "4e", 0.2498, 0.2498, 0.2498]], "starting_structure": "an ordered model of a disordered alloy, made by putting other elements into a structure from the Materials Project or the Crystallography Open Database and relaxing it with the learned potential PET-OMat"}, "defect_in_r²SCAN": {"supercell_vectors_Å": [[-5.671, -5.671, 5.671], [-5.671, 5.671, 5.671], [-5.671, 0.0, -11.342]], "the_16_nearest_atoms_from_the_guest_by_charge_Å": {"0": [["As", 1.5, -1.47, -1.48], ["As", -1.49, -1.47, 1.49], ["As", -1.49, 1.57, -1.49], ["As", 1.5, 1.57, 1.5], ["Ga", -2.83, 0.02, -2.83], ["Ga", 2.83, 0.01, 2.84], ["Ga", -2.84, -0.01, 2.85], ["Ga", 2.85, -0.01, -2.85], ["Ga", 0.03, -2.84, -2.85], ["Ga", -2.85, -2.85, 0.03], ["Ga", -0.02, -2.85, 2.86], ["Ga", 2.86, -2.85, -0.03], ["Ga", -0.01, 2.89, 2.86], ["Ga", 0.01, 2.89, -2.86], ["Ga", -2.86, 2.89, 0.0], ["Ga", 2.87, 2.89, 0.0]], "-1": [["As", 1.48, -1.5, -1.49], ["As", -1.49, -1.5, 1.49], ["As", 1.49, 1.49, 1.5], ["As", -1.49, 1.49, -1.5], ["Ga", -2.85, -0.04, 2.84], ["Ga", 2.85, -0.04, -2.84], ["Ga", 2.85, 0.03, 2.86], ["Ga", 2.85, 2.86, 0.03], ["Ga", -2.85, 2.86, -0.03], ["Ga", 0.02, 2.86, 2.85], ["Ga", -2.85, 0.03, -2.86], ["Ga", -0.03, 2.86, -2.85], ["Ga", 2.85, -2.86, -0.03], ["Ga", -2.86, -2.86, 0.03], ["Ga", -0.03, -2.86, 2.86], ["Ga", 0.03, -2.86, -2.86]]}}}, "notes": {"on all the methods": ["Charges from +1 to −1 were calculated, in a supercell of 48 atoms whose images lie 9.8 Å apart. There, at one mean-value k-point, away from Γ, VASP relaxed 16 defect structures with PBEsol, and then, with r²SCAN, the best at each charge that the defect held. A relaxation stops, often at its first step in the second functional, once it is predicted to gain under 4 meV more in the first or 8 meV in the second (16 after its first step), and that gain is counted. One that runs out of steps may have up to 50 meV left. The size correction (after Kumagai and Oba) uses a static permittivity of 12.6. Of the structures in PBEsol, 8 began from random distortions, at charges of 0 and −1. Where PBEsol left other forms near the best there, the lowest few were relaxed in r²SCAN too. That stage found no clearly lower state that is counted.", "Only the nearest neighbours are listed, so longer bonds may be left out.", "Every value leaves out spin–orbit coupling, which in r²SCAN narrows the host's gap by 0.10 eV (8%).", "The host was relaxed with its symmetry kept. On a coarser k-mesh that both codes took, VASP's gap with the supercell's PAW files differs from our DFT code's in HSE06 by −0.017 eV (−1.0%), and in DD-RSH-CAM by −0.084 eV (−4.5%). The conduction-band bottom is set by our DFT code's gap, so depths below it from VASP's cells would change by as much against VASP's own.", "DD-RSH-CAM's share of exact exchange comes from the electronic permittivity in r²SCAN, and wasn't made self-consistent. Fitted to the screening in the random-phase approximation on r²SCAN's bands, its inverse range is 1.20 Å⁻¹.", "The search can still miss a lower structure. In 91 settled defects of a random sample, twelve further random starting structures at each charge that they held lowered the least energy at some Fermi level by over 0.1 eV in 11, in r²SCAN's first supercell. The median of those falls was 0.4 eV (17% of the gap), and the largest 1.9 eV. Counting unstable charges too, 27 of 424 states fell by over 0.1 eV. This record's values include no such further random structures.", "To scale any error here, 0.1 eV is 6% of this crystal's gap in HSE06. The tests and other runs of ours that the methods' notes cite mostly used earlier builds of the programs."], "on r²SCAN": ["Aligned by the mean electrostatic potential, HSE06's valence-band top lies 0.18 eV below r²SCAN's, and its conduction-band bottom 0.21 eV above r²SCAN's, whose gap is 1.28 eV with the supercell's settings. Unless it is said below, a deep level stays put while those edges move, so its depth changes by that edge's shift.", "With r²SCAN, VASP also relaxed the states that are stable or nearly so in a larger supercell, of 96 atoms whose images lie 13.9 Å apart, and corrected them likewise. That changed their energies by −0.33 eV at 0 and +0.03 eV at −1. In that cell they and the perfect crystal were last relaxed with four k-points in place of one, which by itself changed their energies by up to 0.01 eV, except that a state with a trapped or a widely spread carrier kept one, and takes that change from a state without it. The results include those changes, while the structures are the first cell's. Any other charge takes the change of the nearest one that was repeated. Counting from the valence-band top, the first cell alone gave (0/−1) shallow, about 0.043 eV from the valence-band top by a hydrogen-like model.", "At a charge of 0 the hole has a wide orbital made of the band's own states, so that hole's energy is counted from the valence-band top, and moves with it from r²SCAN to HSE06.", "At a charge of −1, it has 4 As at 2.58 Å, where Al had 4 As at 2.45 Å. At a charge of 0, with one unpaired electron and 38% of the atoms' spin on two As, it has 4 As at 2.57 to 2.64 Å, where Al had 4 As at 2.45 Å.", "These energies put the crystal 3 meV per atom above its competing phases of other formulas, which is within the functional's error, so it is taken as level with them, which narrows the chemical potentials' range or fixes them.", "With the Fermi level less than 0.54 eV below the conduction-band bottom its energy is below zero, so it would form until it had pushed the Fermi level back.", "The level (0/−1) is probably shallow, since nearly all of its depth is the correction for the cell's size.", "The chemical potentials rest on energies at 0 K in r²SCAN, by our DFT code, of the elements, the host and any competing phases, each relaxed within its symmetry and searched for lower magnetic states in small cells. Those phases were picked from lists of known and predicted crystals by earlier calculations and learned potentials' estimates, so one may have been missed. Unmeasured cells that seem to be only the host with a little of the guest weren't counted."], "on HSE06": ["Our DFT code then relaxed the perfect cell and two of the defect's structures in HSE06, on the same lattice. The perfect cell's atoms hardly moved. The valence-band top and the gap of 1.67 eV are HSE06's by our DFT code for the crystal's own cell, whose atoms were relaxed likewise, but on a k-mesh and with its symmetry kept. That hardly changed the gap.", "A carrier is widely spread in the hybrid. In so small a cell such a hole's exchange with itself and the size correction tend to make its level too deep, and it may really be shallow.", "At each structure's end our DFT code searched for a lower electronic state, with the net spin free. The atoms were held in that search, so it can miss a state that is lower only once they have moved. For the states that count it found none more than 0.03 eV lower.", "With r²SCAN, VASP also relaxed the states that are stable or nearly so in a larger supercell, of 96 atoms whose images lie 13.9 Å apart, and corrected them likewise. That changed their energies by −0.33 eV at 0 and +0.03 eV at −1. In that cell they and the perfect crystal were last relaxed with four k-points in place of one, which by itself changed their energies by up to 0.01 eV, except that a state with a trapped or a widely spread carrier kept one, and takes that change from a state without it. HSE06 wasn't run in that cell, and its energies at those charges are given the same changes. Any other charge takes the change of the nearest one that was repeated.", "As the Fermi level rises through the gap, the defect's charge goes from 0 to −1. (0/−1) lies 0.23 eV above the valence-band top and 1.44 eV below the conduction-band bottom. No positive state was found to be stable in the gap.", "Counting from the valence-band top, the study from r²SCAN's energies, in the same gap, has (0/−1) at 0.14 eV.", "At a charge of −1, it has 4 As at 2.57 Å, where Al had 4 As at 2.45 Å. At a charge of 0, with one unpaired electron and 38% of the atoms' spin on two As, it has 4 As at 2.56 to 2.65 Å, where Al had 4 As at 2.45 Å.", "The defect's own relaxation in HSE06 gained 0.01 eV at 0 and 0.00 eV at −1. At a charge of 0 a carrier has a wide orbital, which in so small a cell gains up to 0.12 eV too much by exchange with itself, so it may be bound that much less.", "The following capture's numbers are only for information, and aren't settled, since a carrier has a wide orbital, which so small a cell confines. At a charge of 0 the defect can capture an electron from the conduction-band bottom, which frees 1.44 eV. By the forces that set off that motion, the phonons' mean energy is 24 meV, and so the Huang–Rhys factor is 4.0. That makes the band 0.11 eV wide at half its height in the cold, and 0.17 eV at 300 K. The two states' parabolas cross 4.7 eV up, which is the classical barrier to capture without light. Any error in HSE06's gap passes into these energies."], "on DD-RSH-CAM": ["Our DFT code then relaxed the perfect cell and two of the defect's structures in DD-RSH-CAM, on the same lattice. The perfect cell's atoms moved by up to 0.01 Å, which gained 0.01 eV, and the defect's structures were given the same moves beforehand. The valence-band top and the gap of 1.89 eV are DD-RSH-CAM's by our DFT code for the crystal's own cell, whose atoms were relaxed likewise, but on a k-mesh and with its symmetry kept. That widened the gap by 0.01 eV. DD-RSH-CAM's share of exact exchange falls from 100% at short range to 9% at long range, which is the inverse of the crystal's electronic permittivity, and is half way between at 0.4 Å.", "A carrier is widely spread in the hybrid. In so small a cell such a hole's exchange with itself and the size correction tend to make its level too deep, and it may really be shallow.", "At each structure's end our DFT code searched for a lower electronic state, with the net spin free. The atoms were held in that search, so it can miss a state that is lower only once they have moved. For the states that count it found none more than 0.03 eV lower.", "With r²SCAN, VASP also relaxed the states that are stable or nearly so in a larger supercell, of 96 atoms whose images lie 13.9 Å apart, and corrected them likewise. That changed their energies by −0.33 eV at 0 and +0.03 eV at −1. In that cell they and the perfect crystal were last relaxed with four k-points in place of one, which by itself changed their energies by up to 0.01 eV, except that a state with a trapped or a widely spread carrier kept one, and takes that change from a state without it. DD-RSH-CAM wasn't run in that cell, and its energies at those charges are given the same changes. Any other charge takes the change of the nearest one that was repeated.", "As the Fermi level rises through the gap, the defect's charge goes from 0 to −1. (0/−1) lies 0.30 eV above the valence-band top and 1.59 eV below the conduction-band bottom. No positive state was found to be stable in the gap.", "Counting from the valence-band top, the study from r²SCAN's energies, in HSE06's gap of 1.7 eV, has (0/−1) at 0.14 eV. That puts (0/−1) 1.53 eV below HSE06's conduction-band bottom.", "At a charge of −1, it has 4 As at 2.58 Å, where Al had 4 As at 2.45 Å. At a charge of 0, with one unpaired electron and 38% of the atoms' spin on two As, it has 4 As at 2.57 to 2.66 Å, where Al had 4 As at 2.45 Å.", "The defect's own relaxation in DD-RSH-CAM gained 0.01 eV at 0 and 0.00 eV at −1. At a charge of 0 a carrier has a wide orbital, which in so small a cell gains up to 0.17 eV too much by exchange with itself, so it may be bound that much less.", "The following capture's numbers are only for information, and aren't settled, since a carrier has a wide orbital, which so small a cell confines. At a charge of 0 the defect can capture an electron from the conduction-band bottom, which frees 1.59 eV. They relax too little within the cell for the phonons' energy to be told from noise, but by a classical estimate the band is 0.17 eV wide at half its height at 300 K. As it came, that energy is 24 meV, for a Huang–Rhys factor of 4.0, which is only for information. The two states' parabolas cross 5.8 eV up, which is the classical barrier to capture without light. Any error in DD-RSH-CAM's gap passes into these energies."]}, "run_times": ["HSE06 single point, with a search for lower states, in our DFT code, 2 runs (48 atoms): 113 to 114 s each on 8 vCPUs (AMD EPYC, Intel Xeon).", "HSE06 relaxation, with a search for lower states, in our DFT code, 3 runs (48 atoms): 70 to 243 s each on 8 vCPUs (AMD EPYC, Intel Xeon).", "HSE06 band edges of the host in our DFT code (8 atoms): 5 s on 16 vCPUs (AMD EPYC).", "HSE06 relaxation of the host's own cell in our DFT code (8 atoms): 14 s on 8 vCPUs (AMD EPYC).", "HSE06 band edges of the host in our DFT code (8 atoms): 12 s on 8 vCPUs (AMD EPYC).", "DD-RSH-CAM single point, with a search for lower states, in our DFT code, 2 runs (48 atoms): 141 to 266 s each on 8 vCPUs (AMD EPYC, Intel Xeon).", "DD-RSH-CAM relaxation, with a search for lower states, in our DFT code, 3 runs (48 atoms): 105 to 424 s each on 8 vCPUs (AMD EPYC, Intel Xeon).", "DD-RSH-CAM band edges of the host in our DFT code (8 atoms): 8 s on 16 vCPUs (AMD EPYC).", "DD-RSH-CAM relaxation of the host's own cell in our DFT code (8 atoms): 29 s on 8 vCPUs (Intel Xeon).", "DD-RSH-CAM band edges of the host in our DFT code (8 atoms): 76 s on 8 vCPUs (Intel Xeon).", "HSE06 single point of a reference in our DFT code, 2 runs (1 to 2 atoms): 11 to 17 s each on 8 vCPUs (AMD EPYC).", "r²SCAN single point, with a search for lower states, in our DFT code, 3 runs (48 atoms): 27 to 208 s each on 8 vCPUs (AMD EPYC, Intel Xeon).", "r²SCAN single point of a reference in our DFT code, 2 runs (1 to 2 atoms): 2 to 5 s each on 8 vCPUs (AMD EPYC)."]}